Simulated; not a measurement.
{"formula": "Ta4AlC2As", "space_group": "P-6m2", "property": "plasma frequency and Fermi velocity", "method": {"name": "r²SCAN", "program": "The DFT code and BoltzTraP2 26.3.1", "known_error": "In our tests on 28 metals, its plasma frequencies missed the measured ones by 13% in the median and were mostly too high, most of all in the magnets Fe and FeSn, at 1.7 and 2.6 times the measured."}, "notes": ["BoltzTraP2 interpolated the bands from 132 irreducible k-points. The sums over the Fermi surface are at 300 K, without spin–orbit coupling. The plasma frequency is Drude's, unscreened. All electrons are taken to have one mean free path λ, which isn't calculated. Correlations that make electrons heavier are left out."], "structure": {"cell": {"a": 3.211, "c": 12.802}, "sites": [["Ta", "2g", 0, 0, 0.3532], ["Ta", "2h", "1/3", "2/3", 0.1694], ["Al", "1a", 0, 0, 0], ["C", "2i", "2/3", "1/3", 0.2603], ["As", "1d", "1/3", "2/3", 0.5]], "relaxed_in": "r²SCAN", "starting_structure": "a calculated one from the Open Quantum Materials Database"}, "values": {"plasma_frequency_eV": 4.59, "rms_fermi_velocity_1e5_m_per_s": 5.97, "resistivity_times_mean_free_path_1e-16_ohm_m2": 15.1, "lowest_plasma_frequency_eV": 2.19, "highest_plasma_frequency_eV": 5.4, "resistivity_times_mean_free_path_along_best_axis_1e-16_ohm_m2": 10.9, "resistivity_times_mean_free_path_along_worst_axis_1e-16_ohm_m2": 62.4}, "ground_state": {"method": "r²SCAN", "program": "dft", "energy_above_hull_meV_per_atom": 92, "magnetic_order": "none"}, "notes_on_the_results": {"notes": ["The plasma frequency is 5.40 eV in the ab plane and 2.19 along c, with a root mean square of 4.59. On their own k-mesh, these sums have 0.32 states per eV and atom at the Fermi level.", "The resistivity times λ is 10.9 × 10⁻¹⁶ Ω m² in the ab plane and 62.4 along c, with a harmonic mean of 15.1."]}, "run_times": {"this_property": ["r²SCAN single point with band energies, 2 runs (8 atoms, 432 k-points): 17 s (bands at 81 k-points) and 22 s (bands at 132 k-points) on 4 vCPUs (AMD EPYC).", "r²SCAN single point with band energies (8 atoms, 432 k-points, bands at 320 k-points): 15 s on 16 vCPUs (AMD EPYC).", "BoltzTraP2, band interpolation and Boltzmann transport, 2 runs (8 atoms, 3 bands): 6 s (132 irreducible k-points) and 7 s (81 irreducible k-points) on 4 vCPUs (AMD EPYC).", "Together these used 7.5 vCPU-minutes."]}}